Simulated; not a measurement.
{"formula": "SrRuGa6", "space_group": "P4/mmm", "property": "Mössbauer parameters", "of": {"nucleus": "99Ru"}, "method": {"name": "r²SCAN", "program": "dft", "known_error": "In our tests its isomer shifts missed 11 measured ones by 0.06 mm/s on average, of a range of 1.9."}, "notes": ["The parameters are for atoms at rest. Velocities are for the γ ray of 89.4 keV. The coupling is eQVzz, for the excited level's tabulated quadrupole moment Q of +231 mb (Stone, IAEA, INDC(NDS)-0833, 2021).", "The isomer shift is against Ru metal, from the density at the nucleus by a straight line that is fitted to the measured shifts of 11 sites. Four of those are complex ions, which we calculated in salts of our own choice. We haven't compared this nucleus's calculated couplings with measured ones."], "values": {"sites": {"Ru": {"isomer_shift_mm_per_s": -0.33, "quadrupole_coupling_mm_per_s": 0.09, "Vzz_1e21_V_per_m2": 1.14, "asymmetry": 0, "Vzz_axis": "along c"}}}, "structure": {"cell": {"a": 4.302, "c": 8.313}, "sites": [["Sr", "1a", 0, 0, 0], ["Ru", "1b", 0, 0, 0.5], ["Ga", "2h", 0.5, 0.5, 0.1483], ["Ga", "4i", 0, 0.5, 0.3366]], "relaxed_in": "r²SCAN", "starting_structure": "a calculated one from the Alexandria database"}, "ground_state": {"method": "r²SCAN", "program": "dft", "energy_above_hull_meV_per_atom": 116, "magnetic_order": "none"}, "notes_on_the_results": {"notes": ["By Löwdin's projections, Ru's d orbitals hold 7.67 electrons, and dxy + dx²−y² − (dxz + dyz)/2 − dz² is +0.05, with z along the axis of Vzz. These counts move charge from anions to cations, so they compare only between sites with like neighbours, and to about 0.03 electron. A positive imbalance makes Vzz more positive, but uneven p orbitals, which aren't counted, often outweigh it."]}, "run_times": {"this_property": ["r²SCAN single point with electric field gradients (8 atoms, 2,560 k-points): 19 s on 16 vCPUs (Intel Xeon).", "r²SCAN single point with electric field gradients (8 atoms, 1,210 k-points): 28 s on 4 vCPUs (Intel Xeon).", "r²SCAN single point (8 atoms, 576 k-points): 24 s on 4 vCPUs (Intel Xeon).", "Together these used 8.5 vCPU-minutes."]}}